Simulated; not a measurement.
{"formula": "GaSb", "space_group": "F-43m", "property": "the electronic and static permittivities, Born charges and optical vibrations at Γ", "method": {"name": "the dielectric response, starting from the crystal as relaxed in r²SCAN+rVV10", "program": "our DFT code", "run_in": "r²SCAN+rVV10", "as_run": ["Our DFT code calculated the response to a field by perturbation theory in r²SCAN, and the vibrations at Γ from displacements in r²SCAN+rVV10, for the relaxed crystal."], "by_quantity": ["birefringence: r²SCAN, of the electrons alone, at long wavelengths; in size", "electronic permittivity: r²SCAN", "refractive index: r²SCAN, of the electrons alone, at long wavelengths"], "in_general": "Perturbation theory gives the electronic permittivity and, except in most magnets, the Born charges. Where it can't take the ground state's functional, another stands in. Harmonic vibrations give the ions' part. Against measurements, r²SCAN's electronic permittivity was typically 5% off (HSE06's 2%), at worst 31% high or 66% low, and the top frequency 3%. Across 120 crystals, r²SCAN's static permittivity was typically 4% off below 20, and 21% above. Our DFT code gives the electrons' response and force constants. A repeat uses VASP. Our own scripts take slopes where runs give only forces or Berry phases, impose symmetry and sum rules, find the modes, and apply Gonze and Lee's formulas.", "caveats": ["In our tests r²SCAN's ε∞ was 7% above measurement in GaAs, but 29% in Cu₂O, whose band edge has d states."]}, "notes": ["Our DFT code calculated the response to a field by perturbation theory in r²SCAN, and the vibrations at Γ from displacements in r²SCAN+rVV10, for the relaxed crystal."], "caution": "Some of these results are doubtful; see the notes after them.", "values": {"electronic_permittivity": "15.17 (in r²SCAN)", "static_permittivity": 16.3, "refractive_index": "3.895 (in r²SCAN)", "birefringence": "0 (in r²SCAN)", "lowest_optical_vibration_at_Γ_in_cm⁻¹": 227, "highest_vibration_at_Γ_without_the_longitudinal_shift_in_cm⁻¹": 227, "highest_vibration_at_Γ_with_the_longitudinal_shift_in_cm⁻¹": 235}, "structure": {"cell": {"a": 6.104}, "sites": [["Ga", "4a", 0, 0, 0], ["Sb", "4c", 0.25, 0.25, 0.25]], "relaxed_in": "r²SCAN+rVV10", "starting_structure": "a calculated one from the Materials Project"}, "notes_on_the_results": {"notes": ["Electronic permittivity ε∞, with the ions held: 15.17. Well below the gap and above the vibrations, the mean gives a refractive index of 3.895. In r²SCAN, whose gaps are usually too narrow, the least direct gap is only 0.51 eV, so the index and the figures that follow from it may be too large. In our tests r²SCAN's ε∞ was 7% above measurement in GaAs, but 29% in Cu₂O, whose band edge has d states.", "Born charges in e, as means over directions: Ga +1.70, Sb −1.70.", "Static permittivity, with the ions free and the cell held: 16.3. The ions' part comes from the vibration at 227 cm⁻¹, whose kinetic energy is 64% Ga and 36% Sb.", "Optical vibrations at Γ, without the longitudinal shift, in cm⁻¹: 227* (×3). Those marked * are infrared-active. With the field that a long polar wave brings, the highest frequency in any direction is 235 cm⁻¹."], "on_the_method": {"caveats": ["In r²SCAN, whose gaps are usually too narrow, the least direct gap is only 0.51 eV, so the index and the figures that follow from it may be too large."]}}, "run_times": {"this_calculation": ["Our DFT code, r²SCAN+rVV10 finite-difference Γ-point phonons with their ground state (2 atoms, 9×9×9 k-mesh): 76 s on 4 vCPUs (Intel Xeon).", "Our DFT code, r²SCAN DFPT permittivity and Born charges with their ground state (2 atoms, 9×9×9 k-mesh, 12×12×12 non-uniform k-mesh for the field's response in a reduced basis): 2.2 min on 4 vCPUs (Intel Xeon).", "Together these used 14 vCPU-minutes."]}}